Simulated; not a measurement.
{"formula": "V2MoAl", "space_group": "P4/mmm", "property": "optical response and colour of a metal", "method": {"name": "r²SCAN", "program": "dft", "known_error": "In our tests on 21 metals, its reflectance near 633 nm missed the measured one by 4 percentage points in the median, but by 19 to 28 in copper, TiN and AuAl₂, and in an earlier test by 38 in VN."}, "notes": ["The spectrum is that of independent particles, without local fields or spin–orbit coupling. The free electrons' damping isn't calculated, but taken as 0.1 eV. The transitions between bands are smeared by 0.1 eV, and their lifetimes, which would smooth peaks and dips, are left out.", "A reflectance is a flat surface's at normal incidence, and the colour is that of its mirror reflection in daylight. They and ε are means over polarisations. The film is free-standing and has that mean ε, and the sunlight is AM1.5G. The sphere is far smaller than the wavelength, and a value for a range is a mean over photon energy.", "These are the figures of the magnetic order that is given, and can change much with that order. The plasma energy and colour can be far off if the moments are false.", "The lowest plasmon is taken as the first energy at which ε₁ rises through zero with an ε₂ under 2, or under 5 if that zero is sharp. The strongest peak of energy loss can lie far higher. Over 8 eV ε₁ often grazes zero, so the plasmon can be many eV wide, and another zero could have counted. Its energy hasn't been tested against measurement.", "The remaining notes are on the crystal's structure and ground state.", "r²SCAN can give a metal moments that are too large, or that the real one lacks, and can choose the wrong order."], "values": {"unscreened_plasma_energy_of_free_electrons_eV": 2.74, "least_unscreened_plasma_energy_over_polarisations_eV": 1.69, "polarisation_of_plasmon_and_onset": "across c", "lowest_plasmon_eV": 16.18, "interband_onset_eV": null, "reflectance_percent": {"450 nm": 55, "550 nm": 60, "633 nm": 64, "650 nm": 64}, "permittivity_at_633_nm": {"ε1": -0.9, "ε2": 38}, "interband_ε2": {"0.5 eV": 14, "0.75 eV": 46, "1 eV": 51, "1.25 eV": 47, "1.5 eV": 40, "2 eV": 35, "3 eV": 22, "5 eV": 11}, "plasmonic_quality_−ε1/ε2_at_633_nm": 0.02, "colour_CIELAB": {"L*": 82, "a*": 2, "b*": 5, "C*": 5}, "sunlight_absorbed_by_an_opaque_piece_percent": 39, "daylight_through_a_10_nm_film_percent": 15, "width_of_hyperbolic_range_eV": 0.0, "absorption_of_a_small_sphere_in_water_um2_per_um3": {"400 to 700 nm": 10, "700 to 1350 nm": 2.7}, "mean_interband_ε2_from_800_to_2500_nm": 43}, "structure": {"cell": {"a": 3.147, "c": 5.873}, "sites": [["V", "2g", 0, 0, 0.2401], ["Mo", "1c", 0.5, 0.5, 0], ["Al", "1d", 0.5, 0.5, 0.5]], "relaxed_in": "r²SCAN", "starting_structure": "a calculated one from the Alexandria database"}, "ground_state": {"method": "r²SCAN", "program": "dft", "energy_above_hull_meV_per_atom": 72, "magnetic_order": "antiferromagnetic"}, "notes_on_the_results": {"notes": ["The free electrons' plasma energy is 2.74 eV (3.1 across c and 1.7 along c). The plasmon is given for light polarised across c, where the crystal conducts best. That polarisation's ε₁ first rises through zero at 0.36 eV, but with an ε₂ of 31 that is too damped to count as a plasmon. The lowest zero that is sharp, or has little loss, is the plasmon at 16.18 eV.", "Up to 8 eV, the mean ε₂ of the transitions between bands has local peaks of 51 at 1.0 eV and 7.9 at 7.0 eV. For light polarised across c, the ε₂ of the transitions between bands is already over 1 at 0.3 eV, the lowest energy that is looked at, so no onset is given. A clear window, in which it stays under 1 just above the plasmon, is looked for only where the plasmon lies under 5 eV.", "At 633 nm, by axis, ε is −4.9 + 36i across c and 7.1 + 40i along c. Depending on the polarisation, it reflects 65% across c and 62% along c, a contrast of 3 points.", "The absorption of a small sphere of it in water has no strong, clear peak between 0.5 and 5 eV, but rises to 44 μm² per μm³ by 5 eV. The sphere's plasmon needs ε₁ near −3.5 and a small ε₂.", "From 2.32 eV to 3.19 eV, ε₁ is negative for one polarisation and positive for another, and that is the widest of several such stretches. But to count as hyperbolic it has to be larger in size than ε₂ in both, and no such range is 0.05 eV wide. Within that stretch it comes nearest at 2.56 eV, where ε is −2.2 + 23i across c and 6.7 + 21i along c.", "The remaining notes are on the crystal's structure and ground state.", "Another structure of this formula, one from OQMD in space group Ama2, lies 27 meV per atom below the crystal."]}, "run_times": {"this_property": ["r²SCAN single point with independent-particle optics (4 atoms, 3,584 k-points, 1,792-point k-mesh for the optics, 56 bands, k·p interpolation between the k-points, spin-polarised): 2.5 min on 4 vCPUs (Intel Xeon)."]}}